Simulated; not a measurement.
{"film": "amorphous InGaZnO₄ (cooled at 270 K/ps)", "defect": "one added Cl", "series": "Added Cl atoms in amorphous InGaZnO₄ (cooled at 270 K/ps), from site to site", "method": "Plane-wave PAW DFT in our DFT code, at the one k-point (¼, ¼, ¼) and at the film's own fixed lattice. r²SCAN found the structures, with the middle of a smooth cutoff at 330 eV in the searches and then at 540 eV. HSE06, DD-PBE0 and HISS are single points at those structures, at 510 eV. DD-PBE0 has 1/ε∞ = 0.279 of exact exchange, by the film's calculated ε∞, and HISS is a double range-separated hybrid. An even number of electrons was relaxed without spin, and then tested for a lower magnetic state in r²SCAN, but not in the hybrids. \"HSE06, relaxed\" is no single point, but has each structure converged again in HSE06. At each charge DFT relaxed starting structures about the site. Where a first round of those gave a form of the wanted sort, with an even number of electrons, a learned potential proposed more. The lowest form of that sort was taken, which needn't be the lowest in the cell. Where hops were searched, it then settled, step by step, into any lower minimum that it reaches with its charge kept, either over less than 0.2 eV or, if that minimum is no hop away, by a way no higher than its lowest hop. The film wasn't annealed about it. Only the ion Cl⁻ was searched, between the film's atoms or in the place of an O that it pushes out. The first starts lay within about 3.5 Å of the chosen O, and were followed wherever they relaxed to. A formation energy has the Fermi level at the same method's conduction edge, counts Cl from ½Cl₂ at rest, and has Kumagai and Oba's correction for a charge's images. The edges are from a 2×2×2 mesh through Γ. Electrons that spread over more than a quarter of the atoms are the band's, and give no value. Atoms' charges and spins, lengths and harmonic wavenumbers are r²SCAN's, the last with all but the defect's own atoms held. A free energy adds the ideal gases, those atoms' modes and an O₂'s spin states, less the chosen O's three modes for each O of the film that those atoms include or replace, and no other change in the film's vibrations or edges. To see whether the glass itself had relaxed, each of r²SCAN's forms was undone and relaxed, which can miss a gain. A form one hop away wasn't, and may include one. It's the end of a hop that was recorded, and others may end lower. In, Ga and Zn count as bonded to O, F or N within 2.65, 2.35 and 2.5 Å, and to Cl within 0.35 more. Two anions are bonded within 2.1 Å, or 2.3 with Cl. A metal's count of O leaves out an added O₂. Its bond to O is broken or made if it passes that length by 0.15 Å on both sides. Coordinates are in Å from the middle of the defect's anions, or from the O that has most of a lone hole, as are a form's distances to the chosen site and to other forms. The film's change leaves out any atom that is added or taken out, with its bonds.", "film's_making": "The film is modelled by 8 cubic, periodic and stoichiometric cells of 168 atoms, with no surface and no hydrogen of their own. A learned potential cooled each from a melt, at 270 K/ps from 1,900 to 700 K, at no pressure. r²SCAN relaxed the cells to zero pressure, though a cube keeps a shear stress of about 1 GPa, and aged them: it put a vacancy (neutral, and +2) or a proton at each O, or a hydride beside each metal atom, relaxed, undid that and relaxed again, and kept any form that was over 0.04 eV lower with no O–O or metal–metal bond. A wider search can still find lower ones. A sputtered or ALD film isn't made so, and its structure may differ.", "known_errors": "At 30 sites of ten such defects in three compositions, r²SCAN's search was repeated with up to twice the starts and other random shakes. Of their 55 forms, 51 kept their energy within 0.05 eV. The other four differed by 0.3 to 0.5 eV (20 to 35% of r²SCAN's mean gap), two each way, so a search can miss a lower form. In cells four times as large, relaxed again in r²SCAN at the lower cutoff and with no new search, 55 formation energies moved by 0.13 eV, and 39 levels by 0.12 (root mean squares; both about 9% of that gap). Those of charged added O, of two holes and of two trapped electrons moved by up to 0.5. At the same structures, 16 r²SCAN levels differed in VASP by 0.04 eV, and 47 formation energies by 0.08 (root mean squares; 3 and 6% of that gap).", "lab_check": "No energy or level of this defect in an amorphous film was compared with a measurement, so those and their trends with composition are unchecked. In crystals, the enthalpies of making ZnCl₂, GaCl₃ and InCl₃ from their metals' oxides and Cl₂, with O₂ given off, were compared with measured ones, at 298 K and with r²SCAN's harmonic modes. HSE06's were 0.06 eV off for each Cl (a root mean square; 25% of these small enthalpies), within our bar of 0.2 eV, r²SCAN's 28%, DD-PBE0's 24% and HISS's 9%. HSE06's changes between metals were off by 12% of the measured changes, within our bar of 50%. None has dispersion, which would lower these open crystals, so errors may cancel there. HSE06's gap of amorphous InGaZnO₄ is 21% under measured ones, and DD-PBE0's and HISS's are 8 to 9% over.", "cell": {"atoms": "In24 Ga24 Zn24 O96", "side_Å": 12.9, "film's_density_g/cm³": 5.75}, "site": "cell 7, site 73, an O that was chosen at random, apart from its cell's others", "cell's_gap_eV": {"r²SCAN": 1.48, "HSE06": 2.6, "DD-PBE0": 3.58, "HISS": 3.5, "HSE06, relaxed": 2.66}, "calculated_static_permittivity_in_the_correction": 12.3, "charges": [{"charge": "−1", "starting_structures": "45", "it_is": "a chloride ion", "its_anions": [{"atom": "Cl", "its_metals_(and_how_many_O_each_has)": "Zn at 2.38 Å (5 O), Zn at 2.40 Å (4 O), In at 2.75 Å (4 O)", "Bader_charge_e": -0.66}], "from_the_chosen_site_Å": 7.47, "film's_change": {"furthest_move": "Zn by 1.08 Å", "move_over_0.5_Å": "2 Zn and 2 O", "bonds_broken": "1 In–O and 2 Zn–O", "bonds_made": "4 Zn–O"}, "atoms_within_3.5_Å_xyz": "Cl 0.00 0.00 0.00; Zn -0.84 -0.20 2.22; Zn -0.98 1.61 -1.49; In 2.23 1.48 -0.65; O 0.79 -1.61 2.17; O -0.20 0.37 -2.84; O 0.66 2.73 -0.99; O -1.29 -2.34 -1.58; Ga 2.05 -0.19 2.38; O -2.38 -1.58 1.34; O 3.02 0.43 0.92; O 0.80 0.95 3.00; Ga -2.65 -2.12 -0.39; O -2.68 2.07 -0.65; Ga -0.83 -1.35 -3.07", "its_own_atoms'_wavenumbers_cm⁻¹": [285, 177, 151], "formation_energy_eV": {"r²SCAN": -1.06, "HSE06": -0.94, "DD-PBE0": -1.41, "HISS": -1.51, "HSE06, relaxed": -0.97}, "of_which_the_images'_correction_in_r²SCAN_eV": 0.06, "to_add_for_a_free_energy_eV": {"against": "1 bar of Cl₂", "100 °C": 0.34}}], "notes": ["At charge −1, this is the form into which it settled while its hops were searched, 0.04 eV under the first search's lowest in r²SCAN."], "note_on_the_runs": "A run of rough relaxations has up to four, with the time of all and the steps of the longest.", "run_times": ["rough r²SCAN relaxations of a search, in our DFT code, 14 runs (168 to 169 atoms): 69 to 1,378 s each on 4 vCPUs (AMD EPYC, Intel Xeon).", "relaxations with a learned potential, and not DFT (169 atoms): 8 s on one shared H100.", "r²SCAN relaxation and single point, in our DFT code, 4 runs (168 to 169 atoms): 204 to 493 s each on 8 vCPUs (AMD EPYC, Intel Xeon).", "single points in HSE06, DD-PBE0, HISS, with the search for lower states, in our DFT code, 2 runs (169 atoms): 46 to 52 s each on one H100.", "HSE06 relaxation and single point, in our DFT code, 2 runs (169 atoms): 22 to 27 s each on one H100.", "r²SCAN force constants by finite differences, in our DFT code, 3 runs (168 to 169 atoms): 232 to 524 s each on 8 vCPUs (AMD EPYC, Intel Xeon).", "the molecule Cl₂ in each method, with its modes, in our DFT code (2 atoms): 148 s on 8 vCPUs (AMD EPYC).", "rough r²SCAN relaxations of a search, in our DFT code (168 atoms): 44 s on 8 vCPUs (AMD EPYC).", "r²SCAN relaxation and single point, in our DFT code (168 atoms): 13 s on one H200.", "single points in HSE06, DD-PBE0, HISS, with the search for lower states, in our DFT code (168 atoms): 37 s on one H200.", "HSE06 relaxation and single point, in our DFT code (168 atoms): 21 s on one H200.", "single points in r²SCAN, HSE06, DD-PBE0, HISS, with the search for lower states, in our DFT code (168 atoms): 123 s on one H200.", "single points in HSE06, with the search for lower states, in our DFT code (168 atoms): 37 s on one H200."]}